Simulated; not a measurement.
{"formula": "Cs2LaCuCl6", "space_group": "Fm-3m", "property": "band gap", "method": {"name": "HSE06, without phonons or spin–orbit coupling, but for the values that name the coupling", "program": "dft"}, "notes": ["The remaining notes are on the crystal's structure and ground state.", "r²SCAN binds monovalent Cu in halides too weakly against divalent Cu and the metal, by 0.3 to 0.5 eV for each Cu atom in our tests against measurement. So it makes the real CuCl, CuBr and CuI unstable, and halides with less Cu too stable."], "values": {"band_gap_eV": 4.16, "gap_type": "indirect", "valence_top_at": "L", "conduction_bottom_at": "Γ", "least_direct_gap_eV": 4.34, "least_direct_gap_at": "L", "band_gap_with_spin_orbit_eV": 4.08}, "structure": {"cell": {"a": 10.554}, "sites": [["Cs", "8c", 0.25, 0.25, 0.25], ["La", "4a", 0, 0, 0], ["Cu", "4b", 0.5, 0.5, 0.5], ["Cl", "24e", 0.2618, 0, 0]], "relaxed_in": "r²SCAN+rVV10", "starting_structure": "a calculated one from the Alexandria database"}, "ground_state": {"method": "r²SCAN+rVV10", "program": "dft", "energy_above_hull_meV_per_atom": 52, "band_gap_eV": 2.5, "magnetic_order": "none"}, "notes_on_the_results": {"notes": ["The gap with spin–orbit coupling is HSE06's, less the 0.08 eV that the coupling takes from the gap in r²SCAN on this structure."], "on_the_method": {"known_error": "In our tests on ten ionic halides to which it gave 4 to 6 eV, HSE06 was 1.1 to 2.6 eV narrower than the measured band gap."}}, "run_times": {"this_property": ["HSE06 single point with band energies (10 atoms, 3×3×3 k-mesh, bands at 3 k-points): 8 s on 16 vCPUs (Intel Xeon).", "r²SCAN single point, 2 runs (10 atoms): 9 s (3×3×3 k-mesh) and 11 s (5×5×5 k-mesh) on 4 vCPUs (Intel Xeon).", "r²SCAN single point with band energies, 2 runs (10 atoms, 3×3×3 k-mesh): 8 s (bands at 5 k-points) and 13 s (bands at 21 k-points) on 4 vCPUs (Intel Xeon).", "r²SCAN+SOC single point with band energies (10 atoms, 3×3×3 k-mesh, with a search for the band edges over many further k-points): 7 s on 16 vCPUs (Intel Xeon).", "Together these used 6.7 vCPU-minutes.", "Of these, the runs added for a study of the band edges with spin–orbit coupling (methods run: r²SCAN, r²SCAN+SOC) used 4.6 vCPU-minutes.", "A calculation may also rest on runs that weren't added for it."]}}